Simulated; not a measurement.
{"fragment": "CH3CH(CH3)NH2", "formula": "C3H9N", "face": "NiAl(100)", "about": "Part of a network of reactions for the thermal atomic layer deposition of NiAl on itself. The slab was cut from the crystal at rev-vdW-DF2's lattice (a = 2.881 Å), and is 8.6 Å thick, with its lowest 57% of atoms held and Al outermost. In rev-vdW-DF2 its surface energy is 26% above that of the lowest face that was tried, (110), at chemical potentials midway between those of the film's equilibria with its two neighbouring solids. In rev-vdW-DF2's tests of this slab with Cl, CO and an adatom, a finer k-mesh than the energies' moved an energy of adsorption by up to 0.02 eV (1.4%), a wider cell (where the site was the same) by 0.007 eV (0.4%), and more held layers by 0.03 eV (1.9%), where the percentages are of those energies' mean size.", "method": "Plane-wave PAW DFT. rev-vdW-DF2 made the structures and vibrations, from starts that learned potentials proposed, and r²SCAN+rVV10, optB88-vdW and RPBE are single points on those structures. optB88-vdW is close kin to rev-vdW-DF2, so their agreement shows little, and RPBE has no dispersion, so it binds large fragments too weakly. A star marks what is adsorbed. Each fragment is alone in its cell on a clean face, where a film that grows is crowded and rough. Energies are electronic, with no zero-point energy unless they say so. The slab is Al48Ni36, with its lowest 48 atoms held, in a cell of 1.00 nm² by 27.5 Å, with a dipole correction. Its k-mesh is 2×2 shifted for structures and 3×3 shifted for energies, which are extrapolated from a Gaussian smearing of 0.2 eV. Each energy had a search for lower electronic states. rev-vdW-DF2's also tested for a magnet, and the other methods have spin only where it found one. Free molecules and solids were relaxed in rev-vdW-DF2 too, in cells and meshes of their own, and each method has one cutoff for them and the slab. Atoms count as bonded within 1.22 times the sum of their covalent radii plus 0.1 Å, and hollows of different stacking aren't told apart. Wavenumbers are with the slab held still, so by the reduced mass the stretch of a bond to one of its atoms is too low, by up to about half where that atom is much the lighter.", "search": "The learned potential PET-MAD relaxed 112 starts, which were made by docking it at random sites. It then tried 64 changes to the lowest. Another learned potential relaxed 144 more starts. DFT relaxed 4 of the proposed structures.", "known_errors": ["Against 9 binding energies of H, O and small molecules on Ru, Rh and Ir, derived from measurements, the mean absolute error was 0.33 eV (29% of the mean size) in rev-vdW-DF2, 0.49 (43%) in r²SCAN+rVV10, 0.33 (29%) in optB88-vdW and 0.29 (25%) in RPBE. In rev-vdW-DF2, all of them were too strong. RPBE's error is mostly that of NH₃ and two alkanes, which it binds too weakly or not at all. In rev-vdW-DF2, 7 differences between them of over 0.2 eV (0.61 on average) were 25% off, and 100% had the right sign. So rev-vdW-DF2 missed our pass mark (0.2 eV and 25%, with differences under 50% off and 85% right in sign). Trends between faces are barely tested. No measured case had a halogen, a precursor or a large ligand, or was on Mo or a compound.", "A random 75 early fragments were searched again, about three times as hard and from another seed. In rev-vdW-DF2 that found a state over 0.1 eV lower (3% of a mean formation energy) in 6 of them, by at most 0.8 eV. The larger ones among them had had about 50 to 65 starts on PET-MAD, where later ones have 112."], "adsorption_energy_eV": {"reaction": "CH3CH(CH3)NH2(g) → CH3CH(CH3)NH2*", "rev-vdW-DF2": -1.51, "r²SCAN+rVV10": -1.62, "optB88-vdW": -1.56, "RPBE": -0.82, "range": "0.80 eV, 58% of their mean size (0.11 eV without RPBE)", "signs": "agree"}, "formation_energy_eV": {"reaction": "3 CH4(g) + NH3(g) → CH3CH(CH3)NH2* + 3 H2(g)", "rev-vdW-DF2": 0.57, "r²SCAN+rVV10": 0.72, "optB88-vdW": 0.52, "RPBE": 1.74, "range": "1.22 eV, 137% of their mean size (0.20 eV without RPBE)", "signs": "agree"}, "desorption": {"about": "Whole, by detailed balance with an ideal gas, assuming that every collision sticks with no barrier, on 15 sites a nm². It may react sooner. The adsorbate's atoms vibrate harmonically on a rigid slab, with imaginary modes and those under 50 cm⁻¹ raised to that, which understates the entropy of what is loosely bound.", "°C": [200, 300, 400], "rev-vdW-DF2_zero_point_change_on_adsorbing_eV": 0.06, "free_energy_of_adsorption_at_10_Pa_eV": {"rev-vdW-DF2": [-0.22, 0.04, 0.29], "r²SCAN+rVV10": [-0.32, -0.07, 0.18], "optB88-vdW": [-0.26, -0.01, 0.24], "RPBE": [0.47, 0.73, 0.98]}, "log10_rate_constant_per_s": {"rev-vdW-DF2": [1.7, 4.3, 6.1], "r²SCAN+rVV10": [0.6, 3.4, 5.3], "optB88-vdW": [1.2, 3.9, 5.8], "RPBE": [9.1, 10.4, 11.3], "range": [8.5, 7.0, 6.0], "range_without_RPBE": [1.1, 0.9, 0.8]}}, "in_rev-vdW-DF2": {"bonded": "N to 1 Al", "bonds_to_the_slab_Å": {"N11–Al(s)": [2.04]}, "own_bonds_Å": {"C1–C5": 1.52, "C5–C7": 1.52, "C5–N11": 1.51}, "bader_charge_e": -0.15, "bader_charges_e": {"C1": 0.01, "C5": 0.29, "C7": 0.02, "N11": -1.21}, "work_function_eV": {"clean": 4.22, "with_it": 3.32}, "largest_move_of_a_slab_atom_Å": 0.09, "wavenumbers_cm-1": "15 41 58 94 142 223 235 291 367 386 521 601 798 903 922 936 1037 1067 1144 1178 1214 1331 1339 1355 1374 1427 1434 1447 1451 1535 2891 2924 2932 2989 2997 3014 3019 3227 3299", "structure_Å": "C1 0.00 0.00 3.59; H2 -0.92 -0.05 4.20; H3 -0.09 -0.73 2.77; H4 0.84 -0.30 4.23; C5 0.23 1.41 3.06; H6 1.17 1.43 2.47; C7 0.32 2.45 4.17; H8 0.50 3.45 3.75; H9 1.16 2.22 4.84; H10 -0.60 2.48 4.76; N11 -0.87 1.77 2.10; H12 -1.06 2.78 2.16; H13 -1.75 1.31 2.39; Al(s) -0.69 1.52 0.08"}, "run_times": ["a search for a fragment's poses with the learned potential PET-MAD (97 atoms): 669 s on 16 vCPUs (AMD EPYC).", "relaxations with a learned potential, and not DFT (97 atoms): 25 s on one shared H100.", "rev-vdW-DF2 relaxation of a slab, 5 runs (84 to 97 atoms): 53 to 981 s each on 16 vCPUs (Intel Xeon).", "rev-vdW-DF2 single point on a slab, with a search for lower electronic states, 3 runs (84 to 97 atoms): 37 to 395 s each on 16 vCPUs (AMD EPYC, Intel Xeon).", "r²SCAN+rVV10 single point on a slab, with a search for lower electronic states, 2 runs (84 to 97 atoms): 130 to 167 s each on 16 vCPUs (AMD EPYC).", "optB88-vdW single point on a slab, with a search for lower electronic states, 2 runs (84 to 97 atoms): 73 to 94 s each on 16 vCPUs (Intel Xeon).", "RPBE single point on a slab, with a search for lower electronic states, 2 runs (84 to 97 atoms): 44 to 73 s each on 16 vCPUs (Intel Xeon).", "rev-vdW-DF2 force constants of an adsorbate by finite differences in the DFT code, 3 runs (97 atoms): 413 to 512 s each on 16 vCPUs (AMD EPYC, Intel Xeon)."]}